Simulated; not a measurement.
{"formula": "KHIF", "space_group": "Cm", "property": "band gap", "method": {"name": "HSE06, without phonons or spin–orbit coupling, but for the values that name the coupling", "program": "dft"}, "notes": ["The change that spin–orbit coupling makes to the gap is from HSE06 made self-consistent with it."], "values": {"band_gap_eV": 5.27, "gap_type": "direct", "valence_top_at": "Γ", "conduction_bottom_at": "Γ", "least_direct_gap_eV": 5.27, "band_gap_with_spin_orbit_eV": 4.95, "least_direct_gap_with_spin_orbit_eV": 4.95}, "structure": {"cell": {"a": 7.877, "b": 4.978, "c": 4.859, "beta": 92.13}, "sites": [["K", "2a", 0, 0, 0], ["H", "2a", 0.4068, 0, 0.2579], ["I", "2a", 0.6487, 0, 0.5306], ["F", "2a", 0.3381, 0, 0.0885]], "relaxed_in": "r²SCAN+rVV10", "starting_structure": "a calculated one from the Alexandria database"}, "ground_state": {"method": "r²SCAN+rVV10", "program": "dft", "energy_above_hull_meV_per_atom": 11, "band_gap_eV": 4.79, "band_gap_with_spin_orbit_eV": 4.5, "magnetic_order": "none"}, "notes_on_the_results": {"on_the_method": {"known_error": "In our tests on ten ionic halides to which it gave 4 to 6 eV, HSE06 was 1.1 to 2.6 eV narrower than the measured band gap."}}, "run_times": {"this_property": ["HSE06 single point with band energies (4 atoms, 4×4×4 k-mesh, bands at 1 k-point): 10 s on 16 vCPUs (Intel Xeon).", "HSE06 single point (4 atoms, 48 k-points): 3 s on 16 vCPUs (AMD EPYC).", "HSE06+SOC single point (4 atoms, 48 k-points): 28 s on 16 vCPUs (Intel Xeon).", "Together these used 11 vCPU-minutes."]}}